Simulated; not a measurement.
{"material": "amorphous Al₀.₇Er₀.₃O₁.₅ on GaAs", "family": "amorphous insulators on silicon, germanium and other cubic channels", "design": {"channel": "GaAs", "host": "Al", "guest": "Er", "share": 0.3, "nitrogen": 0}, "what": "one periodic stack of amorphous Al₀.₇Er₀.₃O₁.₅ and GaAs(001), with two interfaces", "formula": "Al42Er18Ga48As40O102", "method": "A stack is periodic, with two abrupt interfaces on GaAs(001), and has no native oxide, interlayer, hydrogen or fixed charge. Both of the channel's faces end in Ga. The insulator has just enough extra anions to take the electrons of the faces' cut bonds. The insulator was melted and quenched between the faces by the learned potential PET-MAD, with every mass set to 25 u, under restraints that keep the channel whole, its back bonds free of anions, the anions apart and the film unpolarised. Then r²SCAN relaxed it for up to about eight steps at one k-point, with the channel's inner planes held, and lined up the two sides by the potentials at their atoms. The insulator's edges are medians over 6 cells of the glass alone, which PET-MAD quenched and r²SCAN relaxed. They are from PBE0 with 1/ε∞ of exact exchange, in one snapshot of PET-MAD's zero-point and 300 K vibrations. The channel's edges are HSE06's at r²SCAN's lattice, with the valence edge raised as spin–orbit coupling raises r²SCAN's. The code is our DFT code, but for the channel's lattice and spin–orbit shift and the glass's ε∞, which are VASP's.", "check_against_measurements": {"summary": "This method failed its check, against internal photoemission from one group on 12 channels and photoemission from seven groups on silicon. Between channels, a change in the insulator's conduction edge over the channel's valence edge was 0.68 eV off (root mean square), where 0.5 was allowed and predicting no change gives 0.70. A change of insulator was 0.69 eV off for electrons, against 0.64, and 0.87 for holes, against 0.92. Without silica, both were about twice as far off as predicting no change. Against internal photoemission, the conduction edges of insulators other than silica lay 0.5 eV too low on silicon, on average, and 0.5 eV too high on germanium. Barriers for holes were 0.7 eV too high on average, and Al₂O₃'s and HfO₂'s on silicon 0.9 to 2.3 eV too high. Nine of the alloy channels weren't compared, SiGe among them. The channel's gap, which the barrier for electrons subtracts, is unchecked, as are the density, the permittivity and the bonds.", "properties": {}}, "known_limit": "Where our DFT code holds a lanthanide's 4f shell in the core, it uses pslibrary's PAW files with an added f projector. That projector was set by agreement with VASP, so a repeat in VASP isn't wholly independent.", "caveats": ["The potential feels no long-range field, and it sets where the ions near the interface end up, and so the interface's dipole. Melting eight pairs again in r²SCAN moved their mean barriers by up to 0.7 eV, and the standard errors leave that out.", "A stack has a gap if r²SCAN gives it over 0.3 eV at its one k-point. The others are averaged in, and the mean is unsound if they are the majority.", "The learned potential treated Er as Y. DFT has Er with its 4f shell in the core, so the edges leave out any 4f levels.", "By our own rule, a cell is partly crystallised if its cations' strongest Bragg peak is over half a perfect crystal's. Glassy ones have 0.15 to 0.4 of it, and some lie between.", "The hybrid's gaps of these glasses can miss those of real films by about 2 eV either way. Silica's is 9.9 eV against a measured 8.9 (Afanas'ev and Stesmans, 2000)."], "against_photoemission": "This very pair wasn't compared. In the check's Al₂O₃ on GaAs, the insulator's conduction edge over the channel's valence edge is 0.12 eV below one group's measured value, and the barrier for holes is 1.19 eV above what follows from that group's gap of the insulator. This design may miss by another amount.", "this_stack": {"electron_barrier_ev": 2.301, "hole_barrier_ev": 3.09, "r2scan_gap_at_one_k_point_ev": 1.741}, "mean_of_all_stacks": {"electron_barrier_ev": 2.06, "hole_barrier_ev": 3.333, "percent_with_a_gap": 100.0}, "partly_crystallised": false, "strongest_bragg_peak_of_the_cations": 0.203, "mean_atom_of_the_channel_faces": {"bonds_to_insulator_anions": 1.938, "bonds_to_insulator_cations": 0.188, "bonds_along_the_face": 0.0, "share_with_under_four_bonds": 0.062}, "largest_force_left_ev_angstrom": 0.132, "quench_ps": 13.8, "structure_from_learned_potential": {"lattice_angstrom": [[11.336, 0.0, 0.0], [0.0, 11.336, 0.0], [0.0, 0.0, 33.123]], "sites_fractional": [["Ga", 0.9881, 0.979, 0.4276], ["Ga", 0.2908, 0.2537, 0.4393], ["Ga", 0.9847, 0.4962, 0.4226], ["Ga", 0.2606, 0.7715, 0.4238], ["Ga", 0.4851, 0.98, 0.4256], ["Ga", 0.7687, 0.2766, 0.4396], ["Ga", 0.5509, 0.5546, 0.4298], ["Ga", 0.7699, 0.763, 0.4153], ["As", 0.141, 0.3724, 0.3938], ["As", 0.3829, 0.1321, 0.3855], ["As", 0.1273, 0.8824, 0.3817], ["As", 0.384, 0.6297, 0.388], ["As", 0.6341, 0.384, 0.3913], ["As", 0.8753, 0.1342, 0.3927], ["As", 0.6268, 0.8833, 0.3819], ["As", 0.881, 0.6229, 0.3763], ["Ga", 0.0067, 0.2521, 0.3466], ["Ga", 0.2556, 0.0086, 0.3419], ["Ga", 0.0073, 0.7556, 0.3395], ["Ga", 0.255, 0.4995, 0.3453], ["Ga", 0.5061, 0.2572, 0.3439], ["Ga", 0.7558, 0.0112, 0.3433], ["Ga", 0.5017, 0.7527, 0.3416], ["Ga", 0.748, 0.4962, 0.3407], ["As", 0.125, 0.125, 0.2995], ["As", 0.375, 0.375, 0.2995], ["As", 0.125, 0.625, 0.2995], ["As", 0.375, 0.875, 0.2995], ["As", 0.625, 0.125, 0.2995], ["As", 0.875, 0.375, 0.2995], ["As", 0.625, 0.625, 0.2995], ["As", 0.875, 0.875, 0.2995], ["Ga", 0.0, 0.0, 0.2567], ["Ga", 0.25, 0.25, 0.2567], ["Ga", 0.0, 0.5, 0.2567], ["Ga", 0.25, 0.75, 0.2567], ["Ga", 0.5, 0.0, 0.2567], ["Ga", 0.75, 0.25, 0.2567], ["Ga", 0.5, 0.5, 0.2567], ["Ga", 0.75, 0.75, 0.2567], ["As", 0.125, 0.375, 0.2139], ["As", 0.375, 0.125, 0.2139], ["As", 0.125, 0.875, 0.2139], ["As", 0.375, 0.625, 0.2139], ["As", 0.625, 0.375, 0.2139], ["As", 0.875, 0.125, 0.2139], ["As", 0.625, 0.875, 0.2139], ["As", 0.875, 0.625, 0.2139], ["Ga", 0.0, 0.25, 0.1711], ["Ga", 0.25, 0.0, 0.1711], ["Ga", 0.0, 0.75, 0.1711], ["Ga", 0.25, 0.5, 0.1711], ["Ga", 0.5, 0.25, 0.1711], ["Ga", 0.75, 0.0, 0.1711], ["Ga", 0.5, 0.75, 0.1711], ["Ga", 0.75, 0.5, 0.1711], ["As", 0.125, 0.125, 0.1283], ["As", 0.375, 0.375, 0.1283], ["As", 0.125, 0.625, 0.1283], ["As", 0.375, 0.875, 0.1283], ["As", 0.625, 0.125, 0.1283], ["As", 0.875, 0.375, 0.1283], ["As", 0.625, 0.625, 0.1283], ["As", 0.875, 0.875, 0.1283], ["Ga", 0.9987, 0.0008, 0.0868], ["Ga", 0.2498, 0.2556, 0.0828], ["Ga", 0.9945, 0.5033, 0.0813], ["Ga", 0.2525, 0.7488, 0.0876], ["Ga", 0.4922, 0.0065, 0.0863], ["Ga", 0.7446, 0.261, 0.0848], ["Ga", 0.4991, 0.497, 0.0839], ["Ga", 0.7588, 0.7457, 0.0859], ["As", 0.1245, 0.3812, 0.0353], ["As", 0.3833, 0.1361, 0.0389], ["As", 0.1277, 0.8738, 0.0486], ["As", 0.3765, 0.6316, 0.0421], ["As", 0.6269, 0.3855, 0.0377], ["As", 0.8837, 0.1413, 0.0443], ["As", 0.6279, 0.8776, 0.0484], ["As", 0.8732, 0.634, 0.0359], ["Ga", 0.0153, 0.2364, 0.9925], ["Ga", 0.2302, 0.0187, 0.0086], ["Ga", 0.0186, 0.7603, 0.9981], ["Ga", 0.2322, 0.5397, 0.9971], ["Ga", 0.527, 0.2454, 0.992], ["Ga", 0.7223, 0.0397, 0.0169], ["Ga", 0.5191, 0.7499, 0.0039], ["Ga", 0.7228, 0.5366, 0.9902], ["O", 0.511, 0.7938, 0.7665], ["Er", 0.9122, 0.8466, 0.7812], ["O", 0.0315, 0.519, 0.8306], ["Al", 0.4341, 0.1957, 0.895], ["O", 0.4822, 0.0289, 0.8032], ["Er", 0.5885, 0.1626, 0.7656], ["O", 0.0081, 0.4484, 0.6708], ["O", 0.3465, 0.5293, 0.7474], ["O", 0.956, 0.9145, 0.5546], ["O", 0.8847, 0.7478, 0.8446], ["O", 0.4888, 0.5316, 0.8955], ["O", 0.3627, 0.1893, 0.7026], ["O", 0.5295, 0.5563, 0.4871], ["O", 0.29, 0.7884, 0.7396], ["Al", 0.226, 0.1434, 0.6786], ["O", 0.1902, 0.3033, 0.5592], ["Al", 0.0261, 0.958, 0.7042], ["Al", 0.2223, 0.6059, 0.6242], ["O", 0.3561, 0.8203, 0.8949], ["O", 0.2349, 0.9495, 0.9564], ["Er", 0.4682, 0.524, 0.6655], ["Al", 0.7271, 0.5522, 0.5667], ["O", 0.4974, 0.3374, 0.641], ["O", 0.1741, 0.0114, 0.5565], ["Al", 0.2758, 0.638, 0.7168], ["O", 0.6194, 0.1607, 0.6982], ["Al", 0.3942, 0.4328, 0.9196], ["Al", 0.3317, 0.0438, 0.8143], ["Er", 0.7736, 0.8523, 0.5667], ["O", 0.8491, 0.6862, 0.7445], ["Er", 0.1175, 0.8521, 0.6065], ["O", 0.1266, 0.6527, 0.9745], ["O", 0.9806, 0.1728, 0.5326], ["O", 0.599, 0.5273, 0.7273], ["O", 0.6565, 0.3922, 0.8409], ["O", 0.0997, 0.0992, 0.9859], ["Al", 0.1893, 0.829, 0.7775], ["Al", 0.241, 0.2724, 0.8496], ["Al", 0.5968, 0.5212, 0.8547], ["O", 0.5233, 0.5614, 0.8078], ["Al", 0.3132, 0.2725, 0.7544], ["O", 0.0808, 0.7466, 0.8034], ["O", 0.6492, 0.7621, 0.7008], ["Er", 0.3235, 0.9664, 0.503], ["Al", 0.7164, 0.263, 0.8565], ["O", 0.6557, 0.982, 0.7563], ["Al", 0.2569, 0.7835, 0.8566], ["O", 0.4307, 0.3776, 0.5498], ["O", 0.9856, 0.8723, 0.9619], ["O", 0.0172, 0.5059, 0.9155], ["O", 0.1376, 0.6987, 0.8821], ["O", 0.0945, 0.0996, 0.7025], ["O", 0.7987, 0.7506, 0.5104], ["O", 0.4067, 0.3536, 0.465], ["O", 0.8882, 0.3836, 0.4547], ["O", 0.4721, 0.9284, 0.6889], ["O", 0.9066, 0.2971, 0.5923], ["Al", 0.4641, 0.706, 0.8079], ["O", 0.6739, 0.4305, 0.5928], ["O", 0.1988, 0.2639, 0.6454], ["O", 0.3383, 0.3295, 0.886], ["Er", 0.8488, 0.4278, 0.6367], ["O", 0.2602, 0.131, 0.7762], ["Er", 0.7809, 0.1938, 0.5487], ["O", 0.9573, 0.2688, 0.9414], ["O", 0.6409, 0.1227, 0.9785], ["Er", 0.2711, 0.1513, 0.5878], ["O", 0.5128, 0.0277, 0.4774], ["Er", 0.9816, 0.7765, 0.4916], ["Al", 0.6923, 0.7118, 0.6521], ["Er", 0.6944, 0.9599, 0.6954], ["O", 0.6705, 0.6662, 0.4461], ["O", 0.0551, 0.9723, 0.4801], ["Al", 0.4937, 0.2052, 0.6715], ["Al", 0.9016, 0.4107, 0.9225], ["O", 0.3612, 0.8846, 0.4434], ["O", 0.0469, 0.8539, 0.6669], ["O", 0.4174, 0.0827, 0.55], ["Al", 0.7166, 0.6343, 0.7231], ["O", 0.2946, 0.1517, 0.4817], ["Al", 0.544, 0.0578, 0.5818], ["Al", 0.2285, 0.6798, 0.5162], ["O", 0.7292, 0.1797, 0.81], ["O", 0.7582, 0.5148, 0.5154], ["O", 0.248, 0.9117, 0.8208], ["Er", 0.9828, 0.664, 0.6871], ["Al", 0.0193, 0.6695, 0.8445], ["Al", 0.0389, 0.0289, 0.5295], ["O", 0.4029, 0.6856, 0.6886], ["Er", 0.6505, 0.0421, 0.916], ["O", 0.0828, 0.9164, 0.752], ["O", 0.4719, 0.8443, 0.9623], ["O", 0.492, 0.9081, 0.6008], ["O", 0.8717, 0.3376, 0.873], ["Al", 0.4881, 0.4796, 0.7634], ["O", 0.5553, 0.7986, 0.8388], ["Al", 0.8115, 0.0591, 0.8281], ["Er", 0.4976, 0.2002, 0.5012], ["O", 0.0017, 0.3255, 0.7866], ["Al", 0.9861, 0.3721, 0.8368], ["O", 0.2865, 0.5324, 0.5201], ["O", 0.4489, 0.056, 0.9211], ["Al", 0.2768, 0.4423, 0.5666], ["Er", 0.5395, 0.7231, 0.9101], ["Al", 0.4114, 0.9653, 0.6431], ["Al", 0.4159, 0.4629, 0.5019], ["Al", 0.5427, 0.349, 0.5894], ["Er", 0.4492, 0.7227, 0.5837], ["Al", 0.0248, 0.5797, 0.5762], ["O", 0.6315, 0.6727, 0.5526], ["O", 0.3252, 0.1391, 0.8561], ["O", 0.0844, 0.2653, 0.8613], ["O", 0.8763, 0.9582, 0.717], ["O", 0.4743, 0.1081, 0.6295], ["Al", 0.371, 0.9261, 0.9328], ["Er", 0.0636, 0.1486, 0.7688], ["Al", 0.1355, 0.5955, 0.9236], ["O", 0.6817, 0.6402, 0.8721], ["Al", 0.678, 0.6484, 0.4995], ["O", 0.2617, 0.0226, 0.6424], ["Al", 0.1547, 0.391, 0.6757], ["O", 0.609, 0.6452, 0.9737], ["Er", 0.1417, 0.4772, 0.7743], ["O", 0.9716, 0.5901, 0.469], ["O", 0.7864, 0.5945, 0.6731], ["O", 0.1229, 0.62, 0.7282], ["Al", 0.0789, 0.9847, 0.9464], ["O", 0.3639, 0.5405, 0.6014], ["O", 0.3174, 0.6924, 0.8205], ["O", 0.1873, 0.3345, 0.7258], ["O", 0.2725, 0.5151, 0.9412], ["O", 0.7385, 0.9183, 0.8248], ["O", 0.256, 0.3448, 0.803], ["O", 0.4656, 0.3226, 0.7607], ["O", 0.0914, 0.6916, 0.5443], ["O", 0.8855, 0.8535, 0.439], ["O", 0.062, 0.6652, 0.6236], ["O", 0.151, 0.4976, 0.5922], ["O", 0.6855, 0.8596, 0.9042], ["Al", 0.7361, 0.7841, 0.8593], ["O", 0.0445, 0.0557, 0.9034], ["O", 0.9447, 0.0403, 0.8045], ["O", 0.7815, 0.4525, 0.9498], ["Al", 0.0307, 0.3073, 0.5575], ["O", 0.9939, 0.4481, 0.5368], ["O", 0.8666, 0.5741, 0.5902], ["Al", 0.899, 0.481, 0.4967], ["O", 0.5767, 0.639, 0.6295], ["O", 0.7026, 0.2342, 0.4889], ["Al", 0.5856, 0.9078, 0.7977], ["O", 0.7594, 0.8332, 0.6312], ["O", 0.2769, 0.7542, 0.6172], ["O", 0.5891, 0.1963, 0.8818], ["O", 0.6928, 0.0234, 0.5649], ["Al", 0.9709, 0.1838, 0.8934], ["O", 0.5924, 0.2163, 0.5682], ["O", 0.4578, 0.3058, 0.9465], ["O", 0.8176, 0.1224, 0.8788], ["O", 0.3361, 0.7809, 0.532], ["O", 0.2482, 0.5239, 0.6703], ["Al", 0.4412, 0.8061, 0.7191], ["O", 0.1782, 0.7306, 0.4696]]}, "structure_after_r2scan": {"lattice_angstrom": [[11.336, 0.0, 0.0], [0.0, 11.336, 0.0], [0.0, 0.0, 33.123]], "sites_fractional": [["Ga", 0.9824, 0.9652, 0.4294], ["Ga", 0.2868, 0.2379, 0.44], ["Ga", 0.9764, 0.4863, 0.4235], ["Ga", 0.2508, 0.7612, 0.4248], ["Ga", 0.4754, 0.9689, 0.4278], ["Ga", 0.7595, 0.2625, 0.4408], ["Ga", 0.5417, 0.5436, 0.4297], ["Ga", 0.7628, 0.7517, 0.4167], ["As", 0.1366, 0.3661, 0.3948], ["As", 0.3805, 0.1237, 0.3856], ["As", 0.1223, 0.8763, 0.3819], ["As", 0.3791, 0.6243, 0.3879], ["As", 0.629, 0.3761, 0.3915], ["As", 0.8717, 0.1243, 0.3938], ["As", 0.6221, 0.8773, 0.3837], ["As", 0.8771, 0.6163, 0.3767], ["Ga", 0.0027, 0.248, 0.3475], ["Ga", 0.2514, 0.0035, 0.3423], ["Ga", 0.0024, 0.7507, 0.3399], ["Ga", 0.2504, 0.4951, 0.3457], ["Ga", 0.5028, 0.2529, 0.3443], ["Ga", 0.7516, 0.0057, 0.3442], ["Ga", 0.4983, 0.7492, 0.3422], ["Ga", 0.7434, 0.4911, 0.3411], ["As", 0.125, 0.125, 0.2995], ["As", 0.375, 0.375, 0.2995], ["As", 0.125, 0.625, 0.2995], ["As", 0.375, 0.875, 0.2995], ["As", 0.625, 0.125, 0.2995], ["As", 0.875, 0.375, 0.2995], ["As", 0.625, 0.625, 0.2995], ["As", 0.875, 0.875, 0.2995], ["Ga", 0.0, 0.0, 0.2567], ["Ga", 0.25, 0.25, 0.2567], ["Ga", 0.0, 0.5, 0.2567], ["Ga", 0.25, 0.75, 0.2567], ["Ga", 0.5, 0.0, 0.2567], ["Ga", 0.75, 0.25, 0.2567], ["Ga", 0.5, 0.5, 0.2567], ["Ga", 0.75, 0.75, 0.2567], ["As", 0.125, 0.375, 0.2139], ["As", 0.375, 0.125, 0.2139], ["As", 0.125, 0.875, 0.2139], ["As", 0.375, 0.625, 0.2139], ["As", 0.625, 0.375, 0.2139], ["As", 0.875, 0.125, 0.2139], ["As", 0.625, 0.875, 0.2139], ["As", 0.875, 0.625, 0.2139], ["Ga", 0.0, 0.25, 0.1711], ["Ga", 0.25, 0.0, 0.1711], ["Ga", 0.0, 0.75, 0.1711], ["Ga", 0.25, 0.5, 0.1711], ["Ga", 0.5, 0.25, 0.1711], ["Ga", 0.75, 0.0, 0.1711], ["Ga", 0.5, 0.75, 0.1711], ["Ga", 0.75, 0.5, 0.1711], ["As", 0.125, 0.125, 0.1283], ["As", 0.375, 0.375, 0.1283], ["As", 0.125, 0.625, 0.1283], ["As", 0.375, 0.875, 0.1283], ["As", 0.625, 0.125, 0.1283], ["As", 0.875, 0.375, 0.1283], ["As", 0.625, 0.625, 0.1283], ["As", 0.875, 0.875, 0.1283], ["Ga", 0.998, 0.0001, 0.0868], ["Ga", 0.2495, 0.2542, 0.0825], ["Ga", 0.9936, 0.5018, 0.081], ["Ga", 0.2531, 0.7477, 0.0872], ["Ga", 0.4935, 0.0042, 0.0856], ["Ga", 0.7431, 0.2609, 0.0846], ["Ga", 0.4984, 0.4964, 0.0833], ["Ga", 0.758, 0.7449, 0.0852], ["As", 0.1209, 0.3762, 0.0352], ["As", 0.3798, 0.1308, 0.0381], ["As", 0.1238, 0.8693, 0.0485], ["As", 0.3737, 0.6284, 0.0408], ["As", 0.6232, 0.3805, 0.0368], ["As", 0.8789, 0.1375, 0.0442], ["As", 0.625, 0.8726, 0.0465], ["As", 0.868, 0.6272, 0.0354], ["Ga", 0.008, 0.2301, 0.9924], ["Ga", 0.2239, 0.0144, 0.0081], ["Ga", 0.0135, 0.7527, 0.9987], ["Ga", 0.2272, 0.5331, 0.9966], ["Ga", 0.5213, 0.2384, 0.991], ["Ga", 0.7197, 0.0354, 0.0149], ["Ga", 0.5173, 0.7433, 0.0012], ["Ga", 0.715, 0.5288, 0.9882], ["O", 0.4949, 0.7646, 0.7656], ["Er", 0.898, 0.8211, 0.7811], ["O", 0.0202, 0.4947, 0.8287], ["Al", 0.4171, 0.1779, 0.8935], ["O", 0.4612, 0.0052, 0.8009], ["Er", 0.5682, 0.1328, 0.7647], ["O", 0.995, 0.4272, 0.6684], ["O", 0.33, 0.506, 0.7479], ["O", 0.9446, 0.8905, 0.5551], ["O", 0.8803, 0.7285, 0.8461], ["O", 0.4754, 0.5199, 0.894], ["O", 0.3442, 0.1631, 0.7025], ["O", 0.5191, 0.5417, 0.4867], ["O", 0.2718, 0.7635, 0.739], ["Al", 0.2073, 0.1176, 0.6789], ["O", 0.178, 0.2789, 0.5598], ["Al", 0.0087, 0.9315, 0.7048], ["Al", 0.2109, 0.583, 0.6237], ["O", 0.3377, 0.8013, 0.896], ["O", 0.2227, 0.9386, 0.9567], ["Er", 0.4552, 0.5036, 0.6644], ["Al", 0.7137, 0.5332, 0.5669], ["O", 0.4842, 0.3152, 0.642], ["O", 0.1632, 0.9905, 0.5577], ["Al", 0.26, 0.6115, 0.7162], ["O", 0.5997, 0.1291, 0.6984], ["Al", 0.3831, 0.4184, 0.9185], ["Al", 0.3124, 0.0223, 0.8137], ["Er", 0.7614, 0.8342, 0.5664], ["O", 0.835, 0.6637, 0.7439], ["Er", 0.1049, 0.8279, 0.6081], ["O", 0.1189, 0.643, 0.9742], ["O", 0.9655, 0.1491, 0.5336], ["O", 0.5814, 0.505, 0.7257], ["O", 0.6505, 0.3754, 0.8439], ["O", 0.0949, 0.0951, 0.985], ["Al", 0.173, 0.8031, 0.7775], ["Al", 0.2274, 0.2542, 0.8487], ["Al", 0.5848, 0.5046, 0.8541], ["O", 0.507, 0.5373, 0.8072], ["Al", 0.2964, 0.2489, 0.7539], ["O", 0.0613, 0.7199, 0.8006], ["O", 0.6375, 0.739, 0.6998], ["Er", 0.3142, 0.9498, 0.5047], ["Al", 0.6981, 0.2381, 0.8558], ["O", 0.637, 0.9551, 0.7573], ["Al", 0.2448, 0.7633, 0.8565], ["O", 0.4209, 0.3575, 0.5497], ["O", 0.9745, 0.8664, 0.9639], ["O", 0.0046, 0.4945, 0.9151], ["O", 0.1259, 0.679, 0.881], ["O", 0.075, 0.0748, 0.7027], ["O", 0.787, 0.7367, 0.5098], ["O", 0.4034, 0.3336, 0.4658], ["O", 0.8788, 0.3709, 0.4538], ["O", 0.4559, 0.9032, 0.6889], ["O", 0.8905, 0.2767, 0.5917], ["Al", 0.4415, 0.6802, 0.8071], ["O", 0.6609, 0.4108, 0.5929], ["O", 0.1821, 0.2377, 0.6452], ["O", 0.3253, 0.3122, 0.8855], ["Er", 0.8369, 0.4084, 0.6353], ["O", 0.2385, 0.1089, 0.776], ["Er", 0.7669, 0.1723, 0.5494], ["O", 0.946, 0.2573, 0.9416], ["O", 0.6338, 0.1137, 0.9766], ["Er", 0.2577, 0.1278, 0.5892], ["O", 0.5034, 0.0099, 0.48], ["Er", 0.9708, 0.7604, 0.4933], ["Al", 0.6794, 0.6888, 0.6513], ["Er", 0.6777, 0.9327, 0.6975], ["O", 0.6615, 0.6526, 0.4459], ["O", 0.0476, 0.9524, 0.4818], ["Al", 0.4761, 0.1812, 0.672], ["Al", 0.8908, 0.3965, 0.9215], ["O", 0.3491, 0.8759, 0.4444], ["O", 0.0332, 0.8268, 0.6679], ["O", 0.4035, 0.065, 0.5505], ["Al", 0.7023, 0.6106, 0.7224], ["O", 0.2889, 0.1325, 0.4815], ["Al", 0.53, 0.0368, 0.5825], ["Al", 0.2177, 0.6604, 0.5157], ["O", 0.7062, 0.1543, 0.8091], ["O", 0.7464, 0.4988, 0.5154], ["O", 0.2309, 0.8889, 0.8205], ["Er", 0.9683, 0.6391, 0.6864], ["Al", 0.0106, 0.6448, 0.8436], ["Al", 0.0275, 0.0069, 0.5313], ["O", 0.3864, 0.6612, 0.688], ["Er", 0.6284, 0.0249, 0.9165], ["O", 0.0663, 0.8942, 0.7529], ["O", 0.4674, 0.8351, 0.9593], ["O", 0.4752, 0.8867, 0.6005], ["O", 0.8645, 0.3146, 0.8729], ["Al", 0.4722, 0.4551, 0.7625], ["O", 0.5142, 0.7824, 0.8394], ["Al", 0.7899, 0.0336, 0.8275], ["Er", 0.4859, 0.1816, 0.5032], ["O", 0.9901, 0.2983, 0.7854], ["Al", 0.9749, 0.348, 0.8352], ["O", 0.2757, 0.5114, 0.5192], ["O", 0.4317, 0.0419, 0.921], ["Al", 0.265, 0.4198, 0.5658], ["Er", 0.5241, 0.7133, 0.9061], ["Al", 0.395, 0.9419, 0.6433], ["Al", 0.4085, 0.4451, 0.5021], ["Al", 0.5304, 0.328, 0.5904], ["Er", 0.4358, 0.7028, 0.5837], ["Al", 0.0139, 0.5581, 0.5758], ["O", 0.6205, 0.656, 0.5527], ["O", 0.3102, 0.1202, 0.855], ["O", 0.0731, 0.2455, 0.8607], ["O", 0.8589, 0.929, 0.7175], ["O", 0.454, 0.0869, 0.6293], ["Al", 0.3561, 0.9104, 0.9325], ["Er", 0.0445, 0.1198, 0.7687], ["Al", 0.1246, 0.5813, 0.9238], ["O", 0.6658, 0.6303, 0.8684], ["Al", 0.6675, 0.6329, 0.4996], ["O", 0.244, 0.997, 0.6424], ["Al", 0.1408, 0.3677, 0.6747], ["O", 0.6026, 0.6367, 0.971], ["Er", 0.1281, 0.4516, 0.7729], ["O", 0.9569, 0.5771, 0.4701], ["O", 0.7731, 0.5706, 0.6722], ["O", 0.1069, 0.5916, 0.7264], ["Al", 0.0675, 0.9775, 0.947], ["O", 0.3528, 0.5195, 0.6008], ["O", 0.294, 0.6685, 0.8191], ["O", 0.1727, 0.3134, 0.7249], ["O", 0.2618, 0.5014, 0.9408], ["O", 0.7211, 0.8883, 0.8244], ["O", 0.2443, 0.3246, 0.802], ["O", 0.4508, 0.297, 0.7595], ["O", 0.08, 0.6704, 0.5436], ["O", 0.8817, 0.8391, 0.4398], ["O", 0.051, 0.6433, 0.6235], ["O", 0.1399, 0.4763, 0.5911], ["O", 0.6721, 0.8454, 0.9031], ["Al", 0.7383, 0.767, 0.862], ["O", 0.0244, 0.0425, 0.9038], ["O", 0.923, 0.0154, 0.8036], ["O", 0.7702, 0.442, 0.9479], ["Al", 0.0172, 0.2844, 0.5577], ["O", 0.9829, 0.4254, 0.5363], ["O", 0.8558, 0.551, 0.5896], ["Al", 0.8874, 0.464, 0.4971], ["O", 0.5614, 0.6181, 0.629], ["O", 0.6927, 0.2165, 0.4898], ["Al", 0.5632, 0.8801, 0.7983], ["O", 0.7473, 0.8073, 0.6292], ["O", 0.264, 0.7316, 0.6159], ["O", 0.5702, 0.174, 0.8804], ["O", 0.6798, 0.0033, 0.5657], ["Al", 0.9528, 0.171, 0.8933], ["O", 0.58, 0.1957, 0.5688], ["O", 0.4491, 0.2968, 0.9462], ["O", 0.7956, 0.1037, 0.8778], ["O", 0.327, 0.7607, 0.5312], ["O", 0.2372, 0.4982, 0.6693], ["Al", 0.4219, 0.7816, 0.719], ["O", 0.1662, 0.712, 0.469]]}, "definitions": "The barrier for holes is the channel's valence edge less the insulator's, and that for electrons is the insulator's conduction edge less the channel's. By our own rule, the glass's valence edge passes over one filled level for every 20 anions, which in oxides usually puts it 0.2 to 0.7 eV under the highest, and with nitrogen can put it further. Its conduction edge passes over up to as many empty levels that are spread over fewer than ten atoms.", "run_times": ["r²SCAN and HSE06 on the channel's crystal in our DFT code (8 atoms): 46 s on 16 vCPUs (Intel Xeon).", "melt, quench and vibrations of the glass with PET-MAD, 6 runs (115 atoms): 2,223 to 2,359 s each on 4 vCPUs (AMD EPYC).", "r²SCAN relaxation of the glass in our DFT code, 6 runs (115 atoms): 125 to 364 s each on 16 vCPUs (AMD EPYC, Intel Xeon).", "levels of the glass in our DFT code, once with HSE06 and twice with dielectric-dependent PBE0, 6 runs (115 atoms): 325 to 509 s each on 16 vCPUs (AMD EPYC, Intel Xeon).", "melt and quench of the insulator on the channel with PET-MAD, 10 runs (250 atoms): 1,013 to 1,496 s each on 16 vCPUs (AMD EPYC, Intel Xeon).", "r²SCAN relaxation of the stack in our DFT code, 10 runs (250 atoms): 264 to 833 s each on 16 vCPUs (AMD EPYC, Intel Xeon)."]}